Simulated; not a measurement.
{"formula": "Ba2SnO4", "space_group": "I4/mmm", "property": "point defect", "of": {"defect": "interstitial Sn"}, "method": {"name": "HSE06 supercell at one k-point, with the atoms held where r²SCAN left them after a search in PBEsol, and corrected for its size", "program": "VASP 6.6.1, with our DFT code for the band gap and the permittivities, and pydefect 0.10.1 for the correction", "known_error": "This sort of defect wasn't checked systematically, but donors' levels deeper than 0.1 eV were 0.3 eV from measured ones on average, and anion vacancies' 0.5 eV."}, "notes": ["Charges from +4 to −2 were calculated, in a supercell of 63 atoms whose images lie 11.1 Å apart. There, at one k-point, VASP relaxed 26 defect structures with PBEsol, and then, with r²SCAN, the best at each charge that the defect held. A relaxation stops, often at its first step in the second functional, once it is predicted to gain under 4 meV more in the first or 8 meV in the second, and that gain is counted. One that runs out of steps may have up to 50 meV left. The size correction (after Kumagai and Oba) uses a static permittivity of 12.9 to 19.6 by axis.", "VASP then ran HSE06 on seven of the defect's structures and on the perfect cell, with the atoms held. Those are the states that were stable in r²SCAN or might become so, and the hybrid hasn't tested any other charge. The valence-band top is the perfect cell's highest level, moved by r²SCAN's step from its k-point to the true top, and the gap of 4.4 eV is HSE06's by our DFT code. These values leave out spin–orbit coupling, which hardly changes the ground state's gap.", "The remaining notes are on the crystal's structure and ground state.", "The gap in r²SCAN is typically 20 to 30% too narrow, by our tests."], "caution": "Some of these results are doubtful; see the notes after them.", "structure": {"cell": {"a": 4.159, "c": 13.311}, "sites": [["Ba", "4e", 0, 0, 0.3538], ["Sn", "2a", 0, 0, 0], ["O", "4c", 0, 0.5, 0], ["O", "4e", 0, 0, 0.1552]], "relaxed_in": "r²SCAN", "starting_structure": "a measured one from the Crystallography Open Database"}, "values": {"host_band_gap_eV": 4.37, "stable_charges": null, "transition_levels": [{"charges": "+4/+2", "above_valence_band_eV": 1.85, "below_conduction_band_eV": 2.52}, {"charges": "+2/-1", "above_valence_band_eV": null, "below_conduction_band_eV": null}, {"charges": "-1/-2", "above_valence_band_eV": 3.93, "below_conduction_band_eV": 0.44}]}, "ground_state": {"method": "r²SCAN", "program": "our DFT code", "energy_above_hull_meV_per_atom": 0, "magnetic_order": "none"}, "notes_on_the_results": {"notes": ["The study in r²SCAN has these doubts. The closed shell at a charge of 0 came out unstable beside a stable open one, from whose structure it wasn't started. So a lower form or spin of it may have been missed, and its energy and levels aren't settled. The hybrid ran only on its structures, so a level beside a charge of 0 isn't settled here either.", "As the Fermi level rises through the gap, the defect's charge seems to go from +4 to +2, then −1, then −2. (+4/+2) lies 1.85 eV above the valence-band top and 2.52 eV below the conduction-band bottom. It takes more than one electron at once (negative U), and there the charge +3 lies 0.64 eV higher. (+2/−1) isn't settled, and came out 3.30 eV above the valence-band top and 1.07 eV below the conduction-band bottom. It takes more than one electron at once (negative U), and there the charge +1 lies 0.99 eV higher by a hydrogen-like estimate and 0 lies 0.23 eV higher. (−1/−2) lies 3.93 eV above the valence-band top and 0.44 eV below the conduction-band bottom.", "Counting from the valence-band top, the study from r²SCAN's energies, in the same gap, has (+4/+2) at 1.85 eV; (+2/−1) at 3.33 eV; (−1/−2) at 4.02 eV. Not all of that study's levels are settled.", "At a charge of +2, it has 3 O at 2.10 to 2.17 Å, and one Ba atom has moved 2.0 Å away from it. At a charge of +4, it has 5 O at 2.05 to 2.26 Å. At a charge of −1, with one unpaired electron and 56% of the atoms' spin on one Sn, it has 1 O at 2.00 Å, and one O atom has moved 1.9 Å away from it. At a charge of −2, it has 1 O at 2.05 Å, and one O atom has moved 2.1 Å away from it.", "Each charge's spin was chosen in PBEsol, at a k-point that splits degenerate levels, so a higher one may be the true one. Only a few of its possible places were calculated, so a lower one may have been missed. At a charge of +2 and −2 it has pushed one Ba so far that it may have taken that atom's site, and left that atom as the interstitial. The two may then cost less apart. Only the nearest neighbours are listed, so longer bonds may be left out.", "HSE06 often makes so wide a gap too narrow, by a few tenths of an eV or, in the widest, by over 2 eV, so levels may lie further from one edge or both than is given, and one just inside the true gap may be missed."]}, "run_times": {"this_property": ["Our DFT code, r²SCAN single point (7 atoms, 72 k-points): 4 s on 4 vCPUs (Intel Xeon).", "Our DFT code, HSE06 single point with band energies (7 atoms, 75 k-points, bands at 4 k-points): 42 s on 16 vCPUs (Intel Xeon).", "Our DFT code, r²SCAN single point with band energies (7 atoms, 147 k-points, bands at 4 k-points): 4 s on 4 vCPUs (Intel Xeon).", "Our DFT code, r²SCAN DFPT Γ-point phonons, permittivity and Born charges with their ground state (7 atoms, 72 k-points, 72-point k-mesh for the field's response in a reduced basis): 4.4 min on 4 vCPUs (Intel Xeon).", "pydefect, finite-size charge corrections, 34 runs: 2 to 3 s each on 4 vCPUs, summing to 83 s.", "Its runs, timed or not, include those on the perfect crystal, and the semilocal search for the defect's structures."]}}